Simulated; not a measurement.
{"formula": "SrBiNbO6", "space_group": "P-31c", "property": "electric field gradients and quadrupole couplings", "method": {"name": "r²SCAN", "program": "dft", "known_error": "In our tests on 74 crystals, 83 quadrupole couplings of various elements lay typically 10% from the measured ones, and within 25% four times in five, though small ones can be far off."}, "notes": ["The gradients are for atoms at rest. Vzz is the tensor's principal value of largest size. A coupling is the size of eQVzz/h, for the isotope's tabulated quadrupole moment Q (Stone, IAEA, INDC(NDS)-0833, 2021, and for Bi arXiv:2503.19488). The gradients are calculated with harder PAW data than usual, which can change the gradients at elements other than Bi by about a tenth.", "Spin–orbit coupling is left out, which can move the gradients at and beside Bi. In our tests it moved some heavy elements' by next to nothing, and Bi's in Bi₂Se₃ by over half.", "The remaining notes are on the crystal's structure and ground state.", "The gap in r²SCAN is typically 20 to 30% too narrow, by our tests."], "values": {"sites": {"Sr": {"Vzz_1e21_V_per_m2": -0.28, "asymmetry": 0.0, "isotope": "87Sr", "quadrupole_coupling_size_MHz": 2.05, "highest_NQR_line_MHz": 0.342}, "Bi": {"Vzz_1e21_V_per_m2": 6.97, "asymmetry": 0.0, "Vzz_axis": "along c", "isotope": "209Bi", "quadrupole_coupling_size_MHz": 71.1, "highest_NQR_line_MHz": 11.8}, "Nb": {"Vzz_1e21_V_per_m2": 2.57, "asymmetry": 0.0, "isotope": "93Nb", "quadrupole_coupling_size_MHz": 19.9, "highest_NQR_line_MHz": 3.32}, "O": {"Vzz_1e21_V_per_m2": 7.31, "asymmetry": 0.31, "isotope": "17O", "quadrupole_coupling_size_MHz": 4.52, "highest_NQR_line_MHz": 1.33}}}, "structure": {"cell": {"a": 5.479, "c": 10.586}, "sites": [["Sr", "2b", 0, 0, 0], ["Bi", "2c", "1/3", "2/3", 0.25], ["Nb", "2d", "2/3", "1/3", 0.25], ["O", "12i", 0.0139, 0.386, 0.6436]], "relaxed_in": "r²SCAN", "starting_structure": "a calculated one from the Alexandria database"}, "ground_state": {"method": "r²SCAN", "program": "dft", "energy_above_hull_meV_per_atom": 87, "magnetic_order": "none"}, "notes_on_the_results": {"notes": ["By Löwdin's projections, Bi's p orbital along the axis of Vzz holds 0.54 electrons, and the two across it 0.55 each on average. These counts move charge from anions to cations, so they compare only between sites with like neighbours, and to about 0.03 electron. In our tests an imbalance of under 0.2 electron followed the gradient poorly."]}, "run_times": {"this_property": ["r²SCAN single point with electric field gradients (18 atoms, 196 k-points, 800 eV cutoff): 26 s on 4 vCPUs (AMD EPYC).", "r²SCAN single point (18 atoms, 196 k-points): 17 s on 4 vCPUs (AMD EPYC).", "Together these used 2.9 vCPU-minutes."]}}